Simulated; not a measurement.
{"formula": "SrPd3P", "space_group": "P4/nmm", "property": "optical response and colour of a metal", "method": {"name": "r²SCAN", "program": "dft", "known_error": "In our tests on 21 metals, its reflectance near 633 nm missed the measured one by 4 percentage points in the median, but by 19 to 28 in copper, TiN and AuAl₂, and in an earlier test by 38 in VN."}, "notes": ["The spectrum is that of independent particles, without local fields or spin–orbit coupling. The free electrons' damping isn't calculated, but taken as 0.1 eV. The transitions between bands are smeared by 0.1 eV, and their lifetimes, which would smooth peaks and dips, are left out.", "A reflectance is a flat surface's at normal incidence, and the colour is that of its mirror reflection in daylight. They and ε are means over polarisations. The film is free-standing and has that mean ε, and the sunlight is AM1.5G. The sphere is far smaller than the wavelength, and a value for a range is a mean over photon energy. The dip is the lowest clear local minimum from 390 to 750 nm, and its place is only rough.", "The lowest plasmon is taken as the first energy at which ε₁ rises through zero with an ε₂ under 2, or under 5 if that zero is sharp. The strongest peak of energy loss can lie far higher. Over 8 eV ε₁ often grazes zero, so the plasmon can be many eV wide, and another zero could have counted. Its energy hasn't been tested against measurement."], "values": {"unscreened_plasma_energy_of_free_electrons_eV": 3.26, "least_unscreened_plasma_energy_over_polarisations_eV": 3.2, "polarisation_of_plasmon_and_onset": "none, as they are those of the mean ε", "lowest_plasmon_eV": 12.45, "interband_onset_eV": null, "reflectance_percent": {"450 nm": 45, "550 nm": 50, "633 nm": 49, "650 nm": 49}, "permittivity_at_633_nm": {"ε1": 2.0, "ε2": 18}, "dip_in_reflectance": {"wavelength_nm": 410, "reflectance_percent": 41}, "interband_ε2": {"0.5 eV": 29, "0.75 eV": 24, "1 eV": 23, "1.25 eV": 18, "1.5 eV": 21, "2 eV": 18, "3 eV": 10, "5 eV": 4.5}, "colour_CIELAB": {"L*": 76, "a*": -2, "b*": 5, "C*": 5}, "sunlight_absorbed_by_an_opaque_piece_percent": 49, "daylight_through_a_10_nm_film_percent": 29, "width_of_hyperbolic_range_eV": 0.0, "absorption_of_a_small_sphere_in_water_um2_per_um3": {"400 to 700 nm": 19, "700 to 1350 nm": 6.1}, "mean_interband_ε2_from_800_to_2500_nm": 23}, "structure": {"origin_choice": 2, "cell": {"a": 5.92, "c": 5.298}, "sites": [["Sr", "2a", 0.75, 0.25, 0], ["Pd", "2c", 0.25, 0.25, 0.1485], ["Pd", "4e", 0, 0, 0.5], ["P", "2c", 0.25, 0.25, 0.7157]], "relaxed_in": "r²SCAN", "starting_structure": "a calculated one, made by putting other elements into a structure from the Materials Project or the Crystallography Open Database and relaxing it with the learned potential PET-OMat"}, "ground_state": {"method": "r²SCAN", "program": "dft", "energy_above_hull_meV_per_atom": 12, "magnetic_order": "none"}, "notes_on_the_results": {"notes": ["The free electrons' plasma energy is 3.26 eV (3.2 across c and 3.4 along c). The mean ε₁ first rises through zero at 0.78 eV, but with an ε₂ of 25 that is too damped to count as a plasmon. The lowest zero that is sharp, or has little loss, is the plasmon at 12.45 eV.", "Up to 8 eV, the mean ε₂ of the transitions between bands has a local peak of 32 at 0.6 eV. It is already over 1 at 0.3 eV, the lowest energy that is looked at, so no onset is given. A clear window, in which it stays under 1 just above the plasmon, is looked for only where the plasmon lies under 5 eV.", "At 633 nm, by axis, ε is 2.7 + 15i across c and 0.67 + 26i along c. Depending on the polarisation, it reflects 46% across c and 57% along c, a contrast of 12 points by the unrounded values.", "The absorption of a small sphere of it in water has no strong, clear peak between 0.5 and 5 eV, but rises to 73 μm² per μm³ by 5 eV. The sphere's plasmon needs ε₁ near −3.5 and a small ε₂.", "From 3.94 eV to 5.01 eV, ε₁ is negative for one polarisation and positive for another, and that is the widest of several such stretches. But to count as hyperbolic it has to be larger in size than ε₂ in both, and no such range is 0.05 eV wide. Within that stretch it comes nearest at 4.37 eV, where ε is −0.95 + 5.7i across c and 1.0 + 6.0i along c.", "The remaining notes are on the crystal's structure and ground state.", "The crystal lies 12 meV per atom above another structure of this formula, one from OQMD in space group I4_1md."]}, "run_times": {"this_property": ["r²SCAN single point with independent-particle optics (10 atoms, 320 k-points, 95 empty bands, k·p interpolation between the k-points): 55 min on 4 vCPUs (AMD EPYC)."]}}